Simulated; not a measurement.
{"formula": "CsTlMn2Cl6", "space_group": "C2/c", "property": "effective masses", "method": {"name": "r²SCAN+U+rVV10 without spin–orbit coupling or phonons, as the bare bands' conductivity masses, averaged over each edge's carriers at 300 K", "program": "The DFT code and BoltzTraP2 26.3.1"}, "notes": ["A carrier's mass is the harmonic mean over directions.", "The distance to the next band is the least at one k-point, among the states within 0.1 eV of the edge.", "Spin–orbit coupling on its heavy atoms can change the masses markedly.", "The moments are held in their order, which a real crystal may have lost at 300 K. Another order, even of nearly the same energy, can halve or double a heavy mass.", "These masses can depend strongly on the U, and with the same U two codes differed by a quarter in one of our tests. Real carriers in such a crystal may hop as small polarons, which are left out.", "Coordinates of k are in the reciprocal axes of the conventional cell.", "The remaining notes are on the crystal's structure and ground state.", "In our tests on five chlorides and bromides, the gap in r²SCAN with a U was up to 1.5 eV too narrow.", "With spin–orbit coupling a gap in r²SCAN+U+rVV10 is usually too narrow, so it needn't be nearer the real one than the gap without.", "r²SCAN+U+rVV10 can choose the wrong magnetic order, or give one to a crystal that really has none."], "caution": "Some of these results are doubtful; see the notes after them.", "structure": {"cell": {"a": 14.392, "b": 12.05, "c": 7.34, "beta": 107.11}, "sites": [["Cs", "4e", 0, 0.2004, 0.25], ["Tl", "4e", 0, 0.6421, 0.25], ["Mn", "8f", 0.2227, 0.0829, 0.7564], ["Cl", "8f", 0.1094, 0.4402, 0.1571], ["Cl", "8f", 0.1348, 0.0313, -0.0171], ["Cl", "8f", 0.1899, 0.2688, 0.6797]], "relaxed_in": "r²SCAN+U+rVV10 (U = 1.7 eV on Mn)", "starting_structure": "a calculated one from the Alexandria database"}, "values": {"electron_mass_mₑ": 3.2, "electron_masses_by_direction_mₑ": {"at 14° from the normal to the ab plane": 2.0, "at 14° from a": 3.4, "along b": 6.4}, "electron_density_of_states_mass_mₑ": 3.0, "effective_density_of_conduction_states_at_300_K_per_cm3": 1.3e+20, "conduction_bottom_at": "zone-boundary point k = (1, 0, 0)", "distance_to_the_next_conduction_band_of_its_spin_eV": 0.03, "hole_mass_mₑ": 6.1, "hole_masses_by_direction_mₑ": {"at 16° from a": 3.4, "along b": 9.2, "at 16° from the normal to the ab plane": 11}, "hole_density_of_states_mass_mₑ": 6.3, "effective_density_of_valence_states_at_300_K_per_cm3": 4e+20, "valence_top_at": "zone-boundary point k = (1, 0, 0)", "distance_to_the_next_valence_band_of_its_spin_eV": 0.17}, "ground_state": {"method": "r²SCAN+U+rVV10", "program": "dft", "energy_above_hull_meV_per_atom": 107, "magnetic_order": "antiferromagnetic"}, "notes_on_the_results": {"notes": ["The remaining notes are on the crystal's structure and ground state.", "The crystal's relaxation moved far from the starting structure."], "on_the_method": {"known_error": "We have no test on magnets or on bands as narrow as its electrons' and holes', whose masses depend strongly on the functional and the U, and whose real carriers often hop as small polarons."}}, "run_times": {"this_property": ["r²SCAN+U+rVV10 single point with band energies, 5 runs (20 atoms, 75 k-points, spin-polarised): from 2.1 min (bands at 19 k-points) to 10 min (bands at 320 k-points) on 16 vCPUs, summing to 33 min.", "BoltzTraP2, band interpolation and Boltzmann transport (20 atoms, 22 bands, 257 irreducible k-points): 6 s on 4 vCPUs (AMD EPYC).", "Together these used 8.9 vCPU-hours."]}}